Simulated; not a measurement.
{"formula": "CdS", "space_group": "P6_3mc", "property": "a dopant's or impurity's charge states, levels and formation energy", "of": {"defect": "B on Cd's site"}, "series": ["Guests on Cd's site in CdS (P6_3mc)", "B on Cd's site in different crystals"], "results": {"r²SCAN+rVV10": {"method": {"name": "r²SCAN+rVV10 supercell at one k-point, searched from several starting structures in PBEsol, corrected for its size, and set against HSE06's band edges, with the energies of the states that are stable or nearly so from a larger supercell of 96 atoms", "program": "VASP 6.6.1 for the supercells and the alignment of the band edges, and our DFT code for the host's permittivities, gap in HSE06 and competing phases, with our own scripts for the search, the relaxations and the size correction", "known_error": "As it's run here, 16 levels of single donors were 0.12 eV from measured ones on average, or 39% of their mean depth. It gave no value for 4 more, which may be the harder ones. The tests of the method as it's run here weren't blind: the calculation, and our rules for which values count, were refined after results on those cases had been seen, though nothing was fitted to them. With earlier builds and no larger supercell, a blind test missed our pass mark on 20 donors, whose depths were 0.15 eV from measured ones on average (75% of the mean depth). Formation energies were checked only for 8 interstitial 3d metals in Si, and were 0.43 eV (16%) from measured ones on average, and mostly too low.", "formation_energies": "They are VASP's, all raised by 0.11 eV, which is our DFT code's difference from it on single points at a charge of +1, each with its own elements. That is because VASP's PAW files here are lighter."}, "values": {"host_band_gap_in_HSE06_eV": 2.23, "stable_charges": [1, 0], "transition_levels": [{"charges": "+1/0", "rests_on": "a hydrogen-like model with r²SCAN's band mass", "above_valence_band_eV": 2.2, "below_conduction_band_eV": 0.03, "kind": "shallow donor"}], "formation_energy_with_fermi_level_at_valence_band_top_eV": {"+1": -0.1, "0": 2.1, "-1": 5.09}, "formation_energy_with_fermi_level_in_mid_gap_eV": 1.02, "growth_for_these_energies": {"favours_the_defect": "most", "chemical_potentials_from_elements_at_0_K_eV": {"B": -0.25, "Cd": -0.84}, "in_equilibrium_with": ["solid BS from our own calculations"]}}, "bader_charges": {"method": "Bader's partition of r²SCAN+rVV10's density in our DFT code, on VASP's structures and spins, in units of e. They are usually much smaller than formal charges.", "by_the_cell's_charge": {"+1": {"guest": 1.43, "atom_that_it_replaces": 0.94, "nearest_neighbours": [{"element": "S", "count": 4, "mean_charge": -0.96, "in_the_perfect_crystal": -0.94}]}}}, "second_code": {"method": "Our DFT code repeated the stable states in r²SCAN+rVV10 as single points on VASP's structures and spins, with its own PAW files and its own energies of the elements. It then searched each for a lower electronic state, with the spin free and the atoms held. The structures, the band edges, any change in a larger supercell and any hydrogen-like estimate are taken from the first calculation, so those aren't checked.", "formation_energy_from_the_elements_in_mid_gap": {"VASP_eV": 1.5, "dft_eV": 1.61, "difference_as_percent": 7.2}, "search_by_charge": {"+1": "It found no state more than 0.05 eV lower."}}}, "HSE06": {"method": {"name": "HSE06 supercell at one k-point, with the atoms relaxed from where r²SCAN+rVV10 left them after a search in PBEsol, and corrected for its size, with r²SCAN+rVV10's changes of energy in a larger supercell of 96 atoms", "program": "Our DFT code, after the semilocal runs in VASP 6.6.1, with our own scripts for the search, the relaxations and the size correction", "known_error": "As it's run here, 19 levels of single donors were 0.10 eV from measured ones on average, or 32% of their mean depth. It gave no value for 1 more, which may be the harder ones. The tests of the method as it's run here weren't blind: the calculation, and our rules for which values count, were refined after results on those cases had been seen, though nothing was fitted to them. With an earlier build of VASP, no larger supercell and the atoms held, a blind test missed our pass mark on 20 donors, whose depths were 0.13 eV from measured ones on average (59% of the mean depth)."}, "values": {"host_band_gap_eV": 2.23, "stable_charges": [1, 0], "transition_levels": [{"charges": "+1/0", "rests_on": "a hydrogen-like model with r²SCAN's band mass", "above_valence_band_eV": 2.2, "below_conduction_band_eV": 0.03, "kind": "shallow donor"}]}}, "DD-RSH-CAM": {"method": {"name": "DD-RSH-CAM supercell at one k-point, with the atoms relaxed from where r²SCAN+rVV10 left them after a search in PBEsol, and corrected for its size, with r²SCAN+rVV10's changes of energy in a larger supercell of 96 atoms", "program": "Our DFT code, after the semilocal runs in VASP 6.6.1, with our own scripts for the search, the relaxations and the size correction", "known_error": "As it's run here, 20 levels of single donors were 0.15 eV from measured ones on average, or 50% of their mean depth, and mostly too deep. The tests of the method as it's run here weren't blind: the calculation, and our rules for which values count, were refined after results on those cases had been seen, though nothing was fitted to them. With an earlier build of VASP, no larger supercell and the atoms held, a blind test missed our pass mark on 17 donors, whose depths were 0.19 eV from measured ones on average (79% of the mean depth)."}, "values": {"host_band_gap_eV": 2.81, "stable_charges": [1, 0], "transition_levels": [{"charges": "+1/0", "rests_on": "a hydrogen-like model with r²SCAN's band mass", "above_valence_band_eV": 2.78, "below_conduction_band_eV": 0.03, "kind": "shallow donor"}]}}}, "agreement": "The functionals r²SCAN+rVV10, HSE06 and DD-RSH-CAM agree that this defect can turn positive (a donor level), and that it is stable at a charge of +1 and 0. A level counts here however deep it is, and needn't dope the crystal. The one level that can be compared is (+1/0): r²SCAN+rVV10, HSE06 and DD-RSH-CAM make it shallow by the same hydrogen-like model, and differ by under 1% of the gap. These results aren't independent: the hybrids start from r²SCAN+rVV10's structures and spins, or from each other's, and try no other charge, and r²SCAN+rVV10 takes HSE06's band edges.", "formation_energy_from_the_elements_in_mid_gap": {"about": "The guest comes from its element at 0 K, and any atom that it replaces returns to its own, so no compound limits their chemical potentials. The Fermi level is in the middle of HSE06's gap, and each method has its own lowest charge there. The elements have r²SCAN's structures and magnetic orders in each method, but for weak moments and moves worth under 0.05 eV, and any change that r²SCAN found in a larger supercell is added in each. Unless it's noted otherwise, the r²SCAN and rev-vdW-DF2 values are VASP's, shifted by our DFT code's difference from it on single points in r²SCAN. The HSE06 value comes from the same code and supercells as its levels, with no dispersion forces. The rev-vdW-DF2 value comes from single points in VASP on r²SCAN's structures and spins, at each charge within 0.5 eV of the lowest in r²SCAN. HSE06's and rev-vdW-DF2's formation energies haven't been checked against measurements.", "r²SCAN+rVV10": {"program": "VASP, shifted towards our DFT code", "charge": 1, "energy_eV": 1.61}, "HSE06": {"program": "our DFT code", "charge": 1, "energy_eV": 1.52, "by_charge_with_fermi_level_at_valence_band_top_eV": {"+1": 0.41}}, "rev-vdW-DF2": {"program": "VASP, shifted towards our DFT code", "charge": 1, "energy_eV": 1.19}, "agreement": {"on_the_sign": "they agree", "spread_eV": 0.42, "spread_as_percent_of_the_mean_size": 29}}, "explaining_quantities": {"about": "These are for the first supercell, and the charges that came out stable, except those whose energy is only an estimate. Each functional relaxes from the last one's structure, and stops once it's predicted to gain under 8 meV more (16 in r²SCAN, after its first step), so distances may be a few hundredths of an Å off its own minimum, or still the last one's. One k-point can split bonds that should be equal, by as much as 6% for a soft centre in a narrow gap, and so a splitting of that size doesn't show a real distortion. A guest's move off its site may be false too. Orbitals are Kohn–Sham ones at the supercell's one k-point, which misses the band edges, and count from that functional's own valence-band top with no correction for the cell's charge, so they aren't transition levels. The nearest atoms needn't all be bonded.", "host_band_edges_on_r²SCAN+rVV10's_structure_with_the_mean_potentials_aligned": {"r²SCAN+rVV10": {"valence_band_top_eV": 0.0, "conduction_band_bottom_eV": 1.6}, "HSE06": {"valence_band_top_eV": -0.38, "conduction_band_bottom_eV": 1.85}}, "host_static_permittivity_in_r²SCAN_principal_values": [8.5, 8.5, 9.1], "r²SCAN+rVV10": {"moments_and_shares": "within VASP's atomic spheres", "nearest_atoms_of_the_replaced_atom_Å": {"S": [2.53, 2.53, 2.53, 2.54]}, "by_charge": {"+1": {"no_atom_moved_in_this_functional": true, "nearest_atoms_Å": {"S": [1.99, 2.0, 2.0, 2.01]}, "guest_off_its_site_Å": 0.02, "largest_move_of_a_host_atom_Å": 0.55, "the_cell's_moment_μB": 0, "highest_filled_orbital": {"eV": -0.26, "percent_on_the_guest": 0}, "lowest_empty_orbital": {"eV": 2.3, "percent_on_the_guest": 2}}}}, "HSE06": {"moments_and_shares": "Hirshfeld's and Voronoi's, in our DFT code", "nearest_atoms_of_the_replaced_atom_Å": {"S": [2.53, 2.53, 2.53, 2.54]}, "by_charge": {"+1": {"no_atom_moved_in_this_functional": true, "nearest_atoms_Å": {"S": [1.99, 2.0, 2.0, 2.01]}, "guest_off_its_site_Å": 0.02, "largest_move_of_a_host_atom_Å": 0.55, "the_cell's_moment_μB": 0, "highest_filled_orbital": {"eV": -0.27, "percent_on_the_guest": 0}, "lowest_empty_orbital": {"eV": 2.95, "percent_on_the_guest": 2}}}}, "DD-RSH-CAM": {"moments_and_shares": "Hirshfeld's and Voronoi's, in our DFT code", "nearest_atoms_of_the_replaced_atom_Å": {"S": [2.53, 2.53, 2.53, 2.54]}, "by_charge": {"+1": {"no_atom_moved_in_this_functional": true, "nearest_atoms_Å": {"S": [1.99, 2.0, 2.0, 2.01]}, "guest_off_its_site_Å": 0.02, "largest_move_of_a_host_atom_Å": 0.55, "the_cell's_moment_μB": 0, "highest_filled_orbital": {"eV": -0.27, "percent_on_the_guest": 0}, "lowest_empty_orbital": {"eV": 3.57, "percent_on_the_guest": 2}}}}}, "structure": {"host": {"relaxed_in": "r²SCAN+rVV10", "relaxed_by": "our DFT code", "cell": {"a": 4.144, "c": 6.736}, "sites": [["Cd", "2b", "1/3", "2/3", 0], ["S", "2b", "1/3", "2/3", 0.3768]], "starting_structure": "a measured one from the Crystallography Open Database"}, "defect_in_r²SCAN+rVV10": {"supercell_vectors_Å": [[8.287, 0.0, -6.736], [-4.144, 7.177, -6.736], [4.144, 7.177, 6.736]], "the_16_nearest_atoms_from_the_guest_by_charge_Å": {"+1": [["S", -1.63, -0.93, -0.65], ["S", 0.01, 1.89, -0.66], ["S", 1.63, -0.96, -0.66], ["S", 0.02, 0.01, 2.01], ["Cd", -2.03, -1.17, 3.24], ["Cd", -1.98, -1.13, -3.29], ["Cd", 0.01, 2.36, 3.24], ["Cd", 2.0, -1.15, -3.29], ["Cd", 0.03, 2.3, -3.29], ["Cd", 2.07, -1.17, 3.24], ["Cd", 2.06, 3.47, 0.06], ["Cd", -4.04, 0.05, 0.06], ["Cd", 1.98, -3.52, 0.05], ["Cd", 4.05, 0.04, -0.05], ["Cd", -2.06, 3.49, -0.05], ["Cd", -1.99, -3.54, -0.05]]}}}, "notes": {"on all the methods": ["Charges from +1 to −1 were calculated, in a supercell of 48 atoms whose images lie 10.7 Å apart. There, at one mean-value k-point, away from Γ, VASP relaxed 15 defect structures with PBEsol, and then, with r²SCAN+rVV10, the best at each charge that the defect held. A relaxation stops, often at its first step in the second functional, once it is predicted to gain under 4 meV more in the first or 8 meV in the second (16 after its first step), and that gain is counted. One that runs out of steps may have up to 50 meV left. The size correction (after Kumagai and Oba) uses a static permittivity of 8.5 to 9.1 by axis. Of the structures in PBEsol, 4 began from random distortions, at a charge of +1. Where PBEsol left other forms near the best there, the lowest few were relaxed in r²SCAN+rVV10 too. That stage found no clearly lower state that is counted.", "At a charge of +1, it has 4 S at 2.00 Å, where Cd had 4 S at 2.53 Å.", "At a charge of −1 the extra electrons spread widely from each of the search's usual starting structures that settled in PBEsol, whose conduction band lies too low. So four distorted starting structures were relaxed again at a k-point where that band lies 0.78 eV higher. The lowest structure that kept those electrons localised was relaxed in r²SCAN+rVV10 at the usual k-point, and kept them there too.", "Only the nearest neighbours are listed, so longer bonds may be left out.", "Every value leaves out spin–orbit coupling, which in r²SCAN+rVV10 hardly changes the host's gap.", "The host was relaxed with its symmetry kept. On a coarser k-mesh that both codes took, VASP's gap with the supercell's PAW files differs from our DFT code's in HSE06 by −0.007 eV (−0.3%), and in DD-RSH-CAM by +0.011 eV (+0.4%).", "DD-RSH-CAM's share of exact exchange comes from the electronic permittivity in r²SCAN, and wasn't made self-consistent. Fitted to the screening in the random-phase approximation on r²SCAN's bands, its inverse range is 1.25 Å⁻¹.", "The search can still miss a lower structure. In 91 settled defects of a random sample, twelve further random starting structures at each charge that they held lowered the least energy at some Fermi level by over 0.1 eV in 11, in r²SCAN's first supercell. The median of those falls was 0.4 eV (17% of the gap), and the largest 1.9 eV. Counting unstable charges too, 27 of 424 states fell by over 0.1 eV. This record's values include no such further random structures.", "To scale any error here, 0.1 eV is 4.5% of this crystal's gap in HSE06. The tests and other runs of ours that the methods' notes cite mostly used earlier builds of the programs."], "on r²SCAN+rVV10": ["Aligned by the mean electrostatic potential, HSE06's valence-band top lies 0.38 eV below r²SCAN+rVV10's, and its conduction-band bottom 0.25 eV above r²SCAN+rVV10's, whose gap is 1.60 eV with the supercell's settings. Unless it is said below, a deep level stays put while those edges move, so its depth changes by that edge's shift.", "With r²SCAN+rVV10, VASP also relaxed the states that are stable or nearly so in a larger supercell, of 96 atoms whose images lie 13.5 Å apart, and corrected them likewise. That changed their energies by −0.09 eV at +1. The results include those changes, while the structures are the first cell's. Any other charge takes the change of the nearest one that was repeated. Counting from the valence-band top, the first cell alone gave (+1/0) shallow, about 0.03 eV from the conduction-band bottom by a hydrogen-like model.", "The level (+1/0) is shallow: no deeper state of its electron was found by a search that began in PBEsol, and a hydrogen-like model with a calculated band mass of 0.17 free-electron masses binds it by roughly 0.03 eV. No negative state was found to be stable in the gap (though the crossing (+1/−1) lies only 0.37 eV inside the conduction band).", "At a charge of −1 it or the atoms near it can rearrange, but the best such structure that was found misses being stable by 0.76 eV where it comes nearest: it has 4 S at 1.87 to 2.01 Å, where Cd had 4 S at 2.53 Å, and lies 0.4 Å off the site, and one S atom has moved 1.1 Å towards the defect's site.", "With the Fermi level less than 0.10 eV above the valence-band top its energy is below zero, so it would form until it had pushed the Fermi level back.", "The chemical potentials rest on energies at 0 K in r²SCAN+rVV10, by our DFT code, of the elements, the host and any competing phases, each relaxed within its symmetry and searched for lower magnetic states in small cells. Those phases were picked from lists of known and predicted crystals by earlier calculations and learned potentials' estimates, so one may have been missed. Unmeasured cells that seem to be only the host with a little of the guest weren't counted.", "The formation energy depends only on the difference between the two chemical potentials, and other pairs may give the same.", "The potentials depend on a compound of which our lists have no measured structure. If it isn't really so stable, the defect would usually cost less."], "on HSE06": ["Our DFT code then relaxed the perfect cell and three of the defect's structures in HSE06, on the same lattice but without dispersion forces. The perfect cell's atoms hardly moved. The valence-band top and the gap of 2.23 eV are HSE06's by our DFT code for the crystal's own cell, whose atoms were relaxed likewise, but on a k-mesh and with its symmetry kept. That hardly changed the gap.", "At each structure's end our DFT code searched for a lower electronic state, with the net spin free. The atoms were held in that search, so it can miss a state that is lower only once they have moved. For the states that count it found none more than 0.03 eV lower.", "With r²SCAN+rVV10, VASP also relaxed the states that are stable or nearly so in a larger supercell, of 96 atoms whose images lie 13.5 Å apart, and corrected them likewise. That changed their energies by −0.09 eV at +1. HSE06 wasn't run in that cell, and its energies at those charges are given the same changes. Any other charge takes the change of the nearest one that was repeated.", "As the Fermi level rises through the gap, the defect's charge goes from +1 to 0. (+1/0) is shallow: no deeper state of its electron was found, and a hydrogen-like model with a calculated band mass of 0.17 free-electron masses binds it by roughly 0.03 eV. No negative state was found to be stable in the gap.", "Counting from the valence-band top, the study from r²SCAN+rVV10's energies, in the same gap, has (+1/0) shallow, about 0.03 eV from the conduction-band bottom by a hydrogen-like model.", "In HSE06 some of the charge is in a band at a charge of 0, so that state is left out.", "The defect's own relaxation in HSE06 gained 0.00 eV at +1 and 0.03 eV at −1.", "These further numbers aren't settled. A state at a charge of 0 isn't counted, since some of the charge is in a band. If it is counted, then by HSE06's own states, at +1, 0 and −1, (+1/0) lies 0.46 eV inside the conduction band. The energy of so spread an electron depends on the cell. At its one k-point, the perfect crystal's lowest empty level lies 0.93 eV above the conduction-band bottom, and the electron gains up to 0.11 eV by exchange with itself.", "A shallow level's depth isn't the hybrid's own, since the model takes the mass and permittivity that the study in r²SCAN used."], "on DD-RSH-CAM": ["Our DFT code then relaxed the perfect cell and three of the defect's structures in DD-RSH-CAM, on the same lattice but without dispersion forces. The perfect cell's atoms hardly moved. The valence-band top and the gap of 2.81 eV are DD-RSH-CAM's by our DFT code for the crystal's own cell, whose atoms were relaxed likewise, but on a k-mesh and with its symmetry kept. That hardly changed the gap. DD-RSH-CAM's share of exact exchange falls from 100% at short range to 18% at long range, which is the inverse of the crystal's electronic permittivity, and is half way between at 0.4 Å.", "At each structure's end our DFT code searched for a lower electronic state, with the net spin free. The atoms were held in that search, so it can miss a state that is lower only once they have moved. For the states that count it found none more than 0.03 eV lower.", "With r²SCAN+rVV10, VASP also relaxed the states that are stable or nearly so in a larger supercell, of 96 atoms whose images lie 13.5 Å apart, and corrected them likewise. That changed their energies by −0.09 eV at +1. DD-RSH-CAM wasn't run in that cell, and its energies at those charges are given the same changes. Any other charge takes the change of the nearest one that was repeated.", "As the Fermi level rises through the gap, the defect's charge goes from +1 to 0. (+1/0) is shallow: no deeper state of its electron was found, and a hydrogen-like model with a calculated band mass of 0.17 free-electron masses binds it by roughly 0.03 eV. No negative state was found to be stable in the gap (though the crossing (+1/−1) lies only 0.37 eV inside the conduction band).", "Counting from the valence-band top, the study from r²SCAN+rVV10's energies, in HSE06's gap of 2.2 eV, has (+1/0) shallow, about 0.03 eV from the conduction-band bottom by a hydrogen-like model.", "At a charge of −1 it can rearrange, but the best such structure that was found misses being stable by 0.77 eV where it comes nearest: it has 4 S at 1.87 to 2.00 Å, where Cd had 4 S at 2.53 Å, and lies 0.4 Å off the site, and one S atom has moved 1.1 Å towards the defect's site.", "In DD-RSH-CAM some of the charge is in a band at a charge of 0, so that state is left out.", "The defect's own relaxation in DD-RSH-CAM gained 0.00 eV at +1 and 0.03 eV at −1.", "These further numbers aren't settled. A state at a charge of 0 isn't counted, since some of the charge is in a band. If it is counted, then by DD-RSH-CAM's own states, at +1, 0 and −1, (+1/0) lies 0.29 eV inside the conduction band. The energy of so spread an electron depends on the cell. At its one k-point, the perfect crystal's lowest empty level lies 0.98 eV above the conduction-band bottom, and the electron gains up to 0.31 eV by exchange with itself.", "A shallow level's depth isn't the hybrid's own, since the model takes the mass and permittivity that the study in r²SCAN used."]}, "run_times": ["HSE06 single point, with a search for lower states, in our DFT code (48 atoms): 164 s on 8 vCPUs (AMD EPYC).", "HSE06 relaxation, with a search for lower states, in our DFT code, 4 runs (48 atoms): 53 to 232 s each on 8 vCPUs (AMD EPYC, Intel Xeon).", "HSE06 band edges of the host in our DFT code (4 atoms): 5 s on 16 vCPUs (AMD EPYC).", "HSE06 relaxation of the host's own cell in our DFT code (4 atoms): 7 s on 8 vCPUs (AMD EPYC).", "DD-RSH-CAM single point, with a search for lower states, in our DFT code (48 atoms): 169 s on 8 vCPUs (AMD EPYC).", "DD-RSH-CAM relaxation, with a search for lower states, in our DFT code, 4 runs (48 atoms): 79 to 206 s each on 8 vCPUs (AMD EPYC, Intel Xeon).", "DD-RSH-CAM band edges of the host in our DFT code (4 atoms): 6 s on 16 vCPUs (AMD EPYC).", "DD-RSH-CAM relaxation of the host's own cell in our DFT code (4 atoms): 24 s on 8 vCPUs (Intel Xeon).", "HSE06 single point of a reference in our DFT code, 2 runs (2 to 12 atoms): 17 to 18 s each on 8 vCPUs (AMD EPYC).", "r²SCAN+rVV10 single point, with a search for lower states, in our DFT code, 2 runs (48 atoms): 30 to 60 s each on 8 vCPUs (AMD EPYC, Intel Xeon).", "r²SCAN+rVV10 single point of a reference in our DFT code, 2 runs (2 to 12 atoms): 4 s each on 8 vCPUs (AMD EPYC)."]}